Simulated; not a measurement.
{"formula": "MgHfPd2Bi2", "space_group": "I-42d", "property": "Bader charges", "method": {"name": "r²SCAN, with Bader's analysis of the density", "program": "our DFT code", "known_error": "In our tests on over 100 crystals, our DFT code's and VASP's mean charges of an element differed by 0.01 e in the median, and by about 0.3 e at most, in perchlorates, where our DFT code's match a calculation with all the electrons."}, "notes": ["A Bader charge is not an oxidation state: in a salt it's usually smaller, and in an alloy it also counts how the atoms share the space.", "Our own script averages the atoms' charges, and gives any maximum of the density on a bond between two like atoms of a non-metal or metalloid to those atoms.", "Electrons between the atoms, as in an electride, count as an atom's unless the density has a maximum there.", "The values leave out spin–orbit coupling."], "caution": "The crystal's structure or ground state is in some doubt; see the notes after the results.", "structure": {"cell": {"a": 6.45, "c": 12.976}, "sites": [["Mg", "4a", 0, 0, 0], ["Hf", "4b", 0, 0, 0.5], ["Pd", "8d", 0.2656, 0.25, 0.125], ["Bi", "8c", 0, 0, 0.2449]], "relaxed_in": "r²SCAN", "starting_structure": "a calculated one from the Open Quantum Materials Database"}, "values": {"mean_charges_e": {"Mg": 1.6, "Hf": 1.7, "Pd": -1.26, "Bi": -0.4}, "mean_basin_volumes_Å3": {"Mg": 6.9, "Hf": 16.1, "Pd": 24.7, "Bi": 31.3}}, "ground_state": {"method": "r²SCAN", "program": "our DFT code", "energy_above_hull_meV_per_atom": 0, "magnetic_order": "none"}, "notes_on_the_results": {"notes": ["The remaining notes are on the crystal's structure and ground state.", "The ground state's bands, in r²SCAN, touch or overlap only slightly, and that functional can close a real gap."]}, "run_times": {"this_property": ["Our DFT code, r²SCAN single point with Bader charges (12 atoms, 147 k-points): 45 s on 4 vCPUs (AMD EPYC)."]}}